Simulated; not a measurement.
{"formula": "Cu6SnWSe8", "space_group": "F-43m", "property": "point defect", "of": {"defect": "interstitial Se"}, "method": {"name": "HSE06 supercell at one k-point, with the atoms held where r²SCAN left them after a search in PBEsol, and corrected for its size", "program": "VASP 6.6.1, with our DFT code for the band gap and the permittivities, and pydefect 0.10.1 for the correction"}, "notes": ["Charges from +2 to −2 were calculated, in a supercell of 64 atoms whose images lie 11.3 Å apart. There, at one mean-value k-point, away from Γ, VASP relaxed 18 defect structures with PBEsol, and then, with r²SCAN, the best at each charge that the defect held. A relaxation stops, often at its first step in the second functional, once it is predicted to gain under 4 meV more in the first or 8 meV in the second, and that gain is counted. One that runs out of steps may have up to 50 meV left. The size correction (after Kumagai and Oba) uses a static permittivity of 9.5, from our DFT code's perturbation theory with r²SCAN. That functional gives this crystal a direct gap of only 0.38 eV, so the permittivity is a rough one, from a coarse k-mesh that avoids the points of high symmetry.", "Each charge's spin was chosen at a k-point that splits degenerate levels, and in PBEsol unless another came close there, so a higher one may be the true one. Only its likeliest places were calculated, so a lower one may have been missed. Only the nearest neighbours are listed, so longer bonds may be left out.", "The remaining notes are on the crystal's structure and ground state.", "r²SCAN puts Cu's and Ag's filled d levels too high, so such a compound's gap is typically 0.6 to 1.1 eV too narrow, and can close."], "caution": "Some of these results are doubtful; see the notes after them.", "structure": {"cell": {"a": 11.293}, "sites": [["Cu", "24f", 0.2468, 0, 0], ["Sn", "4c", 0.25, 0.25, 0.25], ["W", "4a", 0, 0, 0], ["Se", "16e", 0.3816, 0.3816, 0.3816], ["Se", "16e", 0.8775, 0.8775, 0.8775]], "relaxed_in": "r²SCAN", "starting_structure": "a calculated one from the Open Quantum Materials Database"}, "values": {"host_band_gap_eV": 1.05, "stable_charges": [0], "further_charges_may_be_stable": true, "transition_levels": []}, "ground_state": {"method": "r²SCAN", "program": "our DFT code", "energy_above_hull_meV_per_atom": 0, "magnetic_order": "none"}, "notes_on_the_results": {"notes": ["VASP then ran HSE06 on four of the defect's structures and on the perfect cell, with the atoms held. Those are the states that were stable in r²SCAN or might become so, and the hybrid hasn't tested any other charge. The valence-band top is the perfect cell's highest level, moved by r²SCAN's step from its k-point to the true top, and the gap of 1.1 eV is HSE06's by our DFT code. These values leave out spin–orbit coupling, which narrows the ground state's gap by 0.03 eV.", "A charge of +1 isn't counted, since its last carriers may belong to the host, and stay near the defect only in so small a cell. But it may be a real state of the defect.", "As the Fermi level rises through the gap, the defect's charge seems to go from +1 to 0. (+1/0) isn't settled, and came out 0.31 eV above the valence-band top and 0.75 eV below the conduction-band bottom. No negative state was found to be stable in the gap (though the crossing (0/−1) lies only 0.45 eV inside the conduction band).", "Counting from the valence-band top, the study from r²SCAN's energies, in the same gap, has (+2/0) at 0.35 eV. Not all of that study's levels are settled.", "At a charge of 0, it has 1 Cu at 2.34 Å, 1 Se at 2.40 Å and 1 Sn at 2.67 Å, and one Se atom has moved 1.1 Å away from it. At a charge of +1, with one unpaired electron and 51% of the atoms' spin on two Se and one Cu, it has 2 Cu at 2.36 to 2.54 Å, 1 Se at 2.39 Å and 1 Sn at 2.77 Å, and one Se atom has moved 1.3 Å away from it.", "The remaining notes are on the crystal's structure and ground state.", "The ground state's band edges weren't searched for again with spin–orbit coupling, so its gap with that may be too wide."], "on_the_method": {"known_error": "This sort of defect wasn't checked systematically, but donors' levels deeper than 0.1 eV were 0.3 eV from measured ones on average, and anion vacancies' 0.5 eV."}}, "run_times": {"this_property": ["Our DFT code, r²SCAN single point (16 atoms, 3×3×3 k-mesh): 7 s on 4 vCPUs (AMD EPYC).", "Our DFT code, HSE06 single point (16 atoms, 4×4×4 k-mesh): 77 s on 16 vCPUs (AMD EPYC).", "Our DFT code, r²SCAN single point with band energies (16 atoms, 4×4×4 k-mesh, bands at 4 k-points): 15 s on 4 vCPUs (AMD EPYC).", "Our DFT code, r²SCAN DFPT permittivity and Born charges with their ground state (16 atoms, 3×3×3 k-mesh): 2.1 min on 16 vCPUs (AMD EPYC).", "Our DFT code, r²SCAN DFPT Γ-point phonons with their ground state (16 atoms, 3×3×3 k-mesh): 19 min on 16 vCPUs (AMD EPYC).", "pydefect, finite-size charge corrections, 20 runs: 2 to 3 s each on 4 vCPUs (AMD EPYC), summing to 51 s.", "Its runs, timed or not, include those on the perfect crystal, and the semilocal search for the defect's structures."]}}